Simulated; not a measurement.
{"formula": "LaS", "space_group": "Fm-3m", "property": "the optical frequencies, with the atoms that move in each", "method": {"name": "lattice dynamics at Γ, starting from the crystal as relaxed in RPBE", "program": "our DFT code", "run_in": "RPBE", "as_run": ["Our DFT code calculated the vibrations at Γ by perturbation theory in RPBE, for the relaxed crystal."], "in_general": "The harmonic frequencies at the zone centre of the primitive cell are calculated in the ground state's own method and magnetic order, for a metal or an insulator. They leave out the longitudinal shift, anharmonicity and the rest of the zone, so they can't show that a crystal is stable. Against 15 or more crystals' measurements, r²SCAN's and HSE06's highest frequency was typically 2 or 3% off, more if soft. Our DFT code gives the force constants, or VASP the forces on displaced atoms, from which our own scripts take them. The scripts impose the crystal's symmetry and the acoustic sum rule, and find the modes."}, "notes": ["Our DFT code calculated the vibrations at Γ by perturbation theory in RPBE, for the relaxed crystal."], "structure": {"cell": {"a": 5.929}, "sites": [["La", "4a", 0, 0, 0], ["S", "4b", 0.5, 0.5, 0.5]], "relaxed_in": "RPBE", "starting_structure": "a measured one from the Crystallography Open Database"}, "values": {"lowest_optical_vibration_at_Γ_in_cm⁻¹": 241, "highest_vibration_at_Γ_without_the_longitudinal_shift_in_cm⁻¹": 241}, "notes_on_the_results": {"notes": ["Optical vibrations at Γ in cm⁻¹: 241 (×3). Its kinetic energy is 81% S and 19% La.", "Each element's frequency in cm⁻¹, if one of its atoms moved in every primitive cell, all in step, with the other atoms held, as a root mean square over sites and directions: La 104 and S 217. The root mean square of all the frequencies at Γ, with the three acoustic ones as zero, is 170 cm⁻¹."]}, "run_times": {"this_calculation": ["Our DFT code, RPBE DFPT Γ-point phonons with their ground state (2 atoms, 16×16×16 k-mesh): 18 s on 4 vCPUs (Intel Xeon)."]}}